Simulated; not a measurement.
{"formula": "Rb2TaBr4F2", "space_group": "C2/m", "property": "refractive index and optical absorption", "method": {"name": "r²SCAN+rVV10 by independent particles, moved to HSE06's gap, without excitons, local fields, phonons or spin–orbit coupling", "program": "dft", "known_error": "We have no test on magnets, and in our tests on 54 other crystals with direct gaps over 1.2 eV, it missed the refractive index measured below the gap by 3% on average."}, "notes": ["In a magnet one shift for all transitions is crude, and those within an ion's own shell, which colour many such crystals, are missing.", "Spin–orbit coupling, which is left out, may change the gap and this spectrum.", "The onsets share the error of HSE06's gap. In our one test on a magnet of a 4d or 5d metal HSE06's gap was about 2 eV wider than the measured one, and in 44 magnetic insulators of 3d metals it missed by 0.7 eV on average.", "The remaining notes are on the crystal's structure and ground state.", "Without a U, the gap in r²SCAN+rVV10 of a compound with moments on an open d shell can be several times too narrow.", "The magnetic orders were compared without spin–orbit coupling, which is strong on Ta, and can change which is lowest.", "r²SCAN+rVV10 can choose the wrong magnetic order, or give one to a crystal that really has none."], "caution": "Some of these results are doubtful; see the notes after them.", "values": {"refractive_index_at_long_wavelengths": 1.76, "electronic_permittivity": 3.09, "refractive_index_at_589_nm": 1.81, "refractive_index_at_589_nm_by_polarisation": {"at 8° from a": 1.69, "along b": 1.86, "nearly perpendicular to the ab plane": 1.87}, "birefringence_at_long_wavelengths": 0.142, "birefringence_at_589_nm": 0.18, "abbe_number": null, "onset_of_direct_absorption_at_1_per_μm_eV": 2.79, "onset_above_band_gap_eV": 0.24, "onset_of_direct_absorption_at_10_per_μm_eV": 2.82, "direct_absorption_at_589_nm_per_μm": 0, "efficiency_of_an_ideal_solar_cell_0.5_μm_thick_by_direct_absorption_percent": 3.8}, "structure": {"cell": {"a": 9.266, "b": 10.496, "c": 6.953, "beta": 130.28}, "sites": [["Rb", "4g", 0, 0.2116, 0], ["Ta", "2c", 0, 0, 0.5], ["Br", "4h", 0, 0.2483, 0.5], ["Br", "4i", 0.2893, 0, 0.9797], ["F", "4i", 0.1558, 0, 0.4098]], "relaxed_in": "r²SCAN+rVV10", "starting_structure": "a calculated one, made by putting other elements into a structure from the Materials Project or the Crystallography Open Database and relaxing it with the learned potential PET-OMat"}, "ground_state": {"method": "r²SCAN+rVV10", "program": "dft", "energy_above_hull_meV_per_atom": 16, "magnetic_order": "antiferromagnetic"}, "notes_on_the_results": {"notes": ["Every transition is moved up by 1.02 eV, which makes the least direct gap 2.57 eV, as in HSE06. The band gap in HSE06 is 2.55 eV, and without phonons nothing is absorbed between the two.", "The transition across r²SCAN+rVV10's least direct gap is forbidden or nearly so: its Kane energy 2|p|²/m is under 0.01 eV. No transition at that point up to 3.0 eV higher has a mean Kane energy of 1 eV.", "Some polarisation reaches 1 per μm at 2.66 eV, but from 3.10 to 4.96 eV none does, and only at 5.22 eV do they all. The first polarisation lies along b and the last along a, 90° apart. In between, the strongest absorption falls back to 0.00 per μm, at 3.32 eV.", "Up to 10 eV, the mean ε₂, smoothed by 0.1 eV, has 5 peaks, of which the lowest in energy and the most prominent are 0.74 at 2.9 eV, 2.2 at 5.4 eV, 4.9 at 8.8 eV and 5.0 at 9.3 eV.", "The mean index rises by 0.0680 from 656 to 486 nm, for an Abbe number of 11.9, which doesn't count, since the crystal absorbs at or near those wavelengths.", "Sunlight (AM1.5G) offers 5.6 mA/cm² above the band gap of 2.55 eV, of which a film 500 nm thick on a mirror, with no reflection at its front, absorbs 1.9. With only the radiative loss of a perfect absorber with that gap, a film's efficiency would be 3.8%.", "A weaker band lies below the main absorption, and the onset at 1 per μm may be either's."]}, "run_times": {"this_property": ["HSE06 single point with band energies (18 atoms, 16 k-points, bands at 5 k-points, spin-polarised): 64 s on 16 vCPUs (Intel Xeon).", "r²SCAN+rVV10 single point with independent-particle optics (18 atoms, 72 k-points, 36-point k-mesh for the optics, 175 bands, k·p interpolation between the k-points, spin-polarised): 1.7 min on 16 vCPUs (Intel Xeon).", "r²SCAN+rVV10 single point with independent-particle optics (18 atoms, 72 k-points, 1 k-point for the optics, 44 empty bands, spin-polarised): 49 s on 16 vCPUs (Intel Xeon).", "Together these used 57 vCPU-minutes."]}}